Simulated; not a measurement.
{"formula": "Cs5AgO", "space_group": "C2/c", "property": "electric field gradients and quadrupole couplings", "method": {"name": "r²SCAN", "program": "dft", "known_error": "In our tests on 74 crystals, 83 quadrupole couplings of various elements lay typically 10% from the measured ones, and within 25% four times in five, though small ones can be far off."}, "notes": ["The gradients are for atoms at rest. Vzz is the tensor's principal value of largest size. A coupling is the size of eQVzz/h, for the isotope's tabulated quadrupole moment Q (Stone, IAEA, INDC(NDS)-0833, 2021). A site's number counts its element's sites in the structure's order."], "caution": "Some of these results are doubtful; see the notes after them.", "structure": {"cell": {"a": 15.041, "b": 9.929, "c": 12.204, "beta": 114.27}, "sites": [["Cs", "4e", 0, 0.0544, 0.25], ["Cs", "8f", 0.0132, 0.28, 0.9756], ["Cs", "8f", 0.2123, 0.0185, 0.6081], ["Ag", "4e", 0, 0.438, 0.25], ["O", "4a", 0, 0, 0]], "relaxed_in": "r²SCAN", "starting_structure": "a calculated one from the Alexandria database"}, "values": {"sites": {"Cs1": {"Vzz_1e21_V_per_m2": -20.5, "asymmetry": 0.22, "isotope": "133Cs", "quadrupole_coupling_size_MHz": 1.7, "highest_NQR_line_MHz": 0.362}, "Cs2": {"Vzz_1e21_V_per_m2": -13.5, "asymmetry": 0.32, "isotope": "133Cs", "quadrupole_coupling_size_MHz": 1.12, "highest_NQR_line_MHz": 0.237}, "Cs3": {"Vzz_1e21_V_per_m2": -17.2, "asymmetry": 0.15, "isotope": "133Cs", "quadrupole_coupling_size_MHz": 1.43, "highest_NQR_line_MHz": 0.305}, "Ag": {"Vzz_1e21_V_per_m2": -2.03, "asymmetry": 0.5}, "O": {"Vzz_1e21_V_per_m2": 1.32, "asymmetry": 0.98, "isotope": "17O", "quadrupole_coupling_size_MHz": 0.816, "highest_NQR_line_MHz": 0.217}}}, "ground_state": {"method": "r²SCAN", "program": "dft", "energy_above_hull_meV_per_atom": 74, "magnetic_order": "none"}, "notes_on_the_results": {"notes": ["By Löwdin's projections, O's p orbital along the axis of Vzz holds 1.64 electrons, and the two across it 1.65 each on average. These counts move charge from anions to cations, so they compare only between sites with like neighbours, and to about 0.03 electron. In our tests an imbalance of under 0.2 electron followed the gradient poorly.", "At Cs1, Cs2, Cs3 and Ag, a coarser mesh of k-points may change the gradient by up to a quarter, or by 0.04 × 10²¹ V/m² where it is small.", "Where the asymmetry is near 1, Vzz's sign and axis say little."]}, "run_times": {"this_property": ["r²SCAN single point with electric field gradients, 2 runs (14 atoms): 28 s (128 k-points) and 47 s (245 k-points) on 16 vCPUs (Intel Xeon).", "r²SCAN single point (14 atoms, 128 k-points): 58 s on 16 vCPUs (Intel Xeon).", "Together these used 35 vCPU-minutes."]}}